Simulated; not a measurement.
{"formula": "Sr2AlGeP", "space_group": "P2_1/m", "property": "infrared spectrum", "method": {"name": "r²SCAN+rVV10, from the harmonic vibrations at Γ and the Born charges, with the response to a field in r²SCAN", "program": "dft", "known_error": "In our tests of r²SCAN on 200 measured infrared and Raman lines of 41 crystals, half of the frequencies were within 1.6% and nine in ten within 7%, soft ones worst, but no intensity was compared with a measurement."}, "notes": ["By symmetry, the optical modes are 10Ag + 5Bg, seen in Raman spectra alone; and 4Au + 8Bu, seen in infrared spectra alone.", "Only a few kinds of bond are examined in naming a mode's motion, so it may also stretch others.", "The lines are at their harmonic, transverse frequencies. Stability away from Γ wasn't calculated. Intensities are areas, averaged over directions and for a mole of the formula as it's written. A relative one has the largest as 100, and is null where symmetry forbids the line. Brackets give the direction of the field that is absorbed. Only the main shares of the kinetic energy are given."], "caution": "The crystal's structure or ground state is in some doubt; see the notes after the results.", "values": {"infrared_active_lines": 12, "strongest_line_cm-1": 287, "its_intensity_km_per_mol": 862, "total_intensity_km_per_mol": 2540, "highest_polar_longitudinal_frequency_cm-1": 482, "lines": [{"frequency_cm-1": 64, "symmetry": "Bg", "relative_intensity": null, "raman_active": true, "kinetic_energy": "Sr 68%"}, {"frequency_cm-1": 66, "symmetry": "Ag", "relative_intensity": null, "raman_active": true, "kinetic_energy": "Sr 51%, Ge 34%"}, {"frequency_cm-1": 70, "symmetry": "Ag", "relative_intensity": null, "raman_active": true, "kinetic_energy": "Sr 65%, Ge 22%"}, {"frequency_cm-1": 78, "symmetry": "Bu (⊥ b)", "relative_intensity": 7, "raman_active": false, "kinetic_energy": "Sr 80%, Ge 17%"}, {"frequency_cm-1": 83, "symmetry": "Ag", "relative_intensity": null, "raman_active": true, "kinetic_energy": "Ge 43%, Sr 41%"}, {"frequency_cm-1": 89, "symmetry": "Bg", "relative_intensity": null, "raman_active": true, "kinetic_energy": "Ge 61%, Al 19%, Sr 18%"}, {"frequency_cm-1": 98, "symmetry": "Bu (⊥ b)", "relative_intensity": 16, "raman_active": false, "kinetic_energy": "Ge 61%, Sr 36%"}, {"frequency_cm-1": 98, "symmetry": "Au (∥ b)", "relative_intensity": 5, "raman_active": false, "kinetic_energy": "Sr 45%, Ge 40%"}, {"frequency_cm-1": 104, "symmetry": "Au (∥ b)", "relative_intensity": 0, "raman_active": false, "kinetic_energy": "Sr 85%"}, {"frequency_cm-1": 106, "symmetry": "Bg", "relative_intensity": null, "raman_active": true, "kinetic_energy": "Sr 100%"}, {"frequency_cm-1": 109, "symmetry": "Ag", "relative_intensity": null, "raman_active": true, "kinetic_energy": "Sr 52%, Ge 44%"}, {"frequency_cm-1": 116, "symmetry": "Ag", "relative_intensity": null, "raman_active": true, "kinetic_energy": "Sr 85%"}, {"frequency_cm-1": 119, "symmetry": "Bu (⊥ b)", "relative_intensity": 17, "raman_active": false, "kinetic_energy": "Sr 50%, Ge 48%"}, {"frequency_cm-1": 143, "symmetry": "Ag", "relative_intensity": null, "raman_active": true, "kinetic_energy": "Sr 77%, Ge 21%"}, {"frequency_cm-1": 156, "symmetry": "Bu (⊥ b)", "relative_intensity": 3, "raman_active": false, "kinetic_energy": "Sr 93%"}, {"frequency_cm-1": 196, "symmetry": "Bu (⊥ b)", "relative_intensity": 0, "raman_active": false, "kinetic_energy": "Al 88%"}, {"frequency_cm-1": 204, "symmetry": "Ag", "relative_intensity": null, "raman_active": true, "kinetic_energy": "Al 80%"}, {"frequency_cm-1": 228, "symmetry": "Au (∥ b)", "relative_intensity": 28, "raman_active": false, "kinetic_energy": "P 86%"}, {"frequency_cm-1": 232, "symmetry": "Bg", "relative_intensity": null, "raman_active": true, "kinetic_energy": "P 85%"}, {"frequency_cm-1": 236, "symmetry": "Ag", "relative_intensity": null, "raman_active": true, "kinetic_energy": "P 73%"}, {"frequency_cm-1": 236, "symmetry": "Bu (⊥ b)", "relative_intensity": 42, "raman_active": false, "kinetic_energy": "P 88%"}, {"frequency_cm-1": 250, "symmetry": "Bu (⊥ b)", "relative_intensity": 14, "raman_active": false, "kinetic_energy": "P 50%, Al 25%, Ge 19%"}, {"frequency_cm-1": 251, "symmetry": "Ag", "relative_intensity": null, "raman_active": true, "kinetic_energy": "P 56%, Al 24%"}, {"frequency_cm-1": 287, "symmetry": "Au (∥ b)", "relative_intensity": 100, "raman_active": false, "kinetic_energy": "Al 74%, Ge 25%"}, {"frequency_cm-1": 289, "symmetry": "Bg", "relative_intensity": null, "raman_active": true, "kinetic_energy": "Al 73%, Ge 26%"}, {"frequency_cm-1": 462, "symmetry": "Bu (⊥ b)", "relative_intensity": 63, "raman_active": false, "kinetic_energy": "Al 63%, P 36%", "motion": "stretches Al–P"}, {"frequency_cm-1": 473, "symmetry": "Ag", "relative_intensity": null, "raman_active": true, "kinetic_energy": "Al 59%, P 40%", "motion": "stretches Al–P"}]}, "structure": {"cell": {"a": 7.521, "b": 4.246, "c": 9.296, "beta": 107.16}, "sites": [["Sr", "2e", 0.176, 0.25, 0.4004], ["Sr", "2e", 0.2295, 0.25, 0.9625], ["Al", "2e", 0.5078, 0.25, 0.7311], ["Ge", "2e", 0.6812, 0.25, 0.3031], ["P", "2e", 0.8235, 0.25, 0.8238]], "relaxed_in": "r²SCAN+rVV10", "starting_structure": "a calculated one from the Alexandria database"}, "ground_state": {"method": "r²SCAN+rVV10", "program": "dft", "energy_above_hull_meV_per_atom": 47, "magnetic_order": "none"}, "notes_on_the_results": {"notes": ["The Born charges, as means over directions and each element's atoms, are 2.36 for Sr, 1.86 for Al, −3.20 for Ge and −3.38 for P. A line's dipole needn't follow from the mean Born charges, since their principal values run from 0.28 to 3.58 for Al, from −4.86 to −2.22 for Ge and from −4.32 to −2.89 for P.", "The remaining notes are on the crystal's structure and ground state.", "In r²SCAN+rVV10, a gap as narrow as this crystal's is often half the real one, or less."]}, "run_times": {"this_property": ["r²SCAN+rVV10 finite-difference Γ-point phonons with their ground state (10 atoms, 84 k-points): 2.0 min on 16 vCPUs (Intel Xeon).", "r²SCAN DFPT permittivity and Born charges with their ground state (10 atoms, 84 k-points, 360-point k-mesh for the density and further k-points of its own for the field's response): 1.8 min on 16 vCPUs (AMD EPYC).", "Together these used 60 vCPU-minutes."]}}